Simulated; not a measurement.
{"material": "Ni(111) on IrSi(010) (MnP structure)", "family": "metal films on ceramics with which they would react", "design": {"metal": "Ni(111)", "substrate": "IrSi(010)"}, "interface": "Ni(111) on IrSi(010) (MnP structure)", "metal_structure": "fcc", "model": "A clean film on a clean face, at 0 K. It is strained to a common cell with at least six of its atoms to a layer, and never to a smaller one or a multiple of that, even where the two lattices match, so it usually meets the face at many different sites. The work of adhesion is the work to part them, or twice the metal's surface energy if that is less. The contact angle follows from it by the Young–Dupré equation.", "method": "r²SCAN+rVV10 with PAW at 450 eV, in the DFT code. The learned potential PET-MAD searched for the face's reconstruction and the film's placing, and DFT relaxed the lowest that it found, with the ceramic's lower half held and the film's outer layers rigid. There is no dipole correction. Each material's crystal and surface energy, and an insulator's band edges, were calculated once beforehand, and aren't among this design's timed runs.", "check_against_measurements": {"summary": "This method failed its check. On 45 pairs that would react, changes in the work of adhesion were 1.3 J/m² from those of liquid drops, mostly read at second hand, where 0.45 was allowed and predicting none gives 0.94. Under half of the large changes had the right sign. The drops' works were divided by 0.78, for temperature. A real drop lies on the products of its reaction, while this film lies on the unreacted crystal. The angle was not scored, and the height and any barrier are unchecked.", "properties": {}}, "warnings": ["The pair was screened for reactions by a potential with no spin, which can miss this metal's."], "work_of_adhesion_J_per_m2": 4.12, "work_to_part_J_per_m2": 4.12, "work_to_part_before_sides_relax_J_per_m2": 4.43, "work_to_part_by_PET_MAD_J_per_m2": 3.7, "given_back_as_sides_relax_J_per_m2": {"film": 0.07, "ceramic": 0.24}, "contact_angle_degrees": 48, "metal_surface_energy_J_per_m2": 2.47, "ceramic_surface_energy_mean_of_both_faces_J_per_m2": 2.35, "first_layer_above_highest_ceramic_atom_angstrom": 1.91, "first_layer_to_nearest_ceramic_atom": {"Ni–Ir": {"least_angstrom": 2.4, "mean_angstrom": 2.89, "film_atoms": 14, "film_atoms_near_the_least": 8, "near_means_within_angstrom": 0.35}, "Ni–Si": {"least_angstrom": 2.18, "mean_angstrom": 2.53, "film_atoms": 14, "film_atoms_near_the_least": 9, "near_means_within_angstrom": 0.35}}, "in_the_top_angstrom_of_a_cell_of_the_bare_face": "2 Si and 2 Ir", "area_angstrom2": 69.4, "film_principal_strains": [-0.0143, -0.0335], "angle_as_laid_between_film_shortest_in_plane_bond_and_face_shortest_repeat_degrees": 10.7, "k_mesh": [4, 3, 1], "crystals": ["IrSi is indexed in Pnma, with a = 5.536 Å, b = 3.232 Å, c = 6.268 Å, as DFT relaxed it. It started from the Crystallography Open Database's entry 1527672, which PET-MAD relaxed first."], "structure_relaxed_by_PET_MAD": {"cell_angstrom": [[-6.268, 0.0, 0.0], [0.0, -11.072, 0.0], [0.0, 0.0, 27.084]], "elements": ["Ir", "Ir", "Ir", "Ir", "Si", "Si", "Si", "Si", "Ir", "Ir", "Ir", "Ir", "Si", "Si", "Si", "Si", "Ir", "Ir", "Ir", "Ir", "Si", "Si", "Si", "Si", "Ir", "Ir", "Ir", "Ir", "Si", "Si", "Si", "Si", "Ir", "Ir", "Ir", "Ir", "Si", "Si", "Si", "Si", "Ir", "Ir", "Ir", "Ir", "Si", "Si", "Si", "Si", "Ni", "Ni", "Ni", "Ni", "Ni", "Ni", "Ni", "Ni", "Ni", "Ni", "Ni", "Ni", "Ni", "Ni", "Ni", "Ni", "Ni", "Ni", "Ni", "Ni", "Ni", "Ni", "Ni", "Ni", "Ni", "Ni", "Ni", "Ni", "Ni", "Ni", "Ni", "Ni", "Ni", "Ni", "Ni", "Ni", "Ni", "Ni", "Ni", "Ni", "Ni", "Ni", "Ni", "Ni", "Ni", "Ni", "Ni", "Ni", "Ni", "Ni", "Ni", "Ni", "Ni", "Ni", "Ni", "Ni"], "positions_angstrom": [[-4.977, -5.441, 5.599], [-4.977, -10.977, 5.599], [-4.422, -2.673, 5.599], [-4.422, -8.209, 5.599], [-2.867, -4.496, 5.5], [-2.867, -10.032, 5.5], [-0.264, -1.728, 5.5], [-0.264, -7.264, 5.5], [-1.307, -11.062, 6.941], [-1.307, -5.526, 6.941], [-1.824, -2.758, 6.94], [-1.824, -8.294, 6.94], [-3.515, -1.004, 7.017], [-3.515, -6.54, 7.017], [-5.884, -3.772, 7.016], [-5.884, -9.307, 7.016], [-4.983, -5.526, 8.648], [-4.983, -11.062, 8.648], [-4.418, -2.758, 8.648], [-4.418, -8.294, 8.648], [-2.742, -4.532, 8.648], [-2.742, -10.068, 8.648], [-0.392, -1.764, 8.648], [-0.392, -7.3, 8.648], [-1.284, 0.003, 10.289], [-1.284, -5.54, 10.26], [-1.855, -2.764, 10.272], [-1.842, -8.307, 10.275], [-3.562, -1.001, 10.291], [-3.552, -6.575, 10.271], [-5.863, -3.783, 10.263], [-5.827, -9.327, 10.295], [-4.944, -5.554, 11.935], [-4.925, -0.023, 12.012], [-4.479, -2.785, 11.929], [-4.461, -8.324, 11.995], [-2.779, -4.53, 11.862], [-2.743, -10.056, 11.94], [-0.379, -1.751, 11.908], [-0.36, -7.314, 11.898], [-1.271, -0.08, 13.394], [-1.278, -5.595, 13.322], [-1.886, -2.847, 13.337], [-1.858, -8.327, 13.375], [-3.547, -1.087, 13.634], [-3.53, -6.508, 13.589], [-5.884, -3.837, 13.563], [-5.864, -9.375, 13.632], [-4.929, -12.021, 15.468], [-8.958, -11.219, 15.542], [-6.708, -10.446, 15.616], [-5.338, -14.391, 15.591], [-3.147, -13.606, 15.535], [-7.142, -12.814, 15.475], [-5.814, -16.767, 15.379], [-3.567, -15.996, 15.401], [-7.596, -15.186, 15.513], [-6.319, -19.138, 15.444], [-4.076, -18.39, 15.559], [-8.081, -17.605, 15.554], [-4.495, -20.72, 15.478], [-8.549, -19.981, 15.674], [-6.289, -11.77, 17.564], [-4.06, -10.961, 17.541], [-8.085, -10.183, 17.617], [-6.745, -14.125, 17.559], [-4.494, -13.324, 17.571], [-8.526, -12.548, 17.562], [-7.186, -16.49, 17.532], [-4.946, -15.726, 17.532], [-8.987, -14.926, 17.545], [-7.642, -18.864, 17.587], [-5.421, -18.074, 17.53], [-3.17, -17.288, 17.558], [-5.85, -20.442, 17.558], [-3.627, -19.665, 17.598], [-7.658, -11.479, 19.582], [-5.42, -10.688, 19.582], [-3.182, -9.897, 19.582], [-8.106, -13.852, 19.582], [-5.868, -13.061, 19.582], [-3.629, -12.27, 19.582], [-8.554, -16.224, 19.582], [-6.315, -15.433, 19.582], [-4.077, -14.642, 19.582], [-9.001, -18.597, 19.582], [-6.763, -17.806, 19.582], [-4.524, -17.015, 19.582], [-7.211, -20.178, 19.582], [-4.972, -19.388, 19.582], [-4.972, -12.006, 21.584], [-9.001, -11.216, 21.584], [-6.763, -10.425, 21.584], [-5.42, -14.379, 21.584], [-3.182, -13.588, 21.584], [-7.211, -12.797, 21.584], [-5.868, -16.751, 21.584], [-3.629, -15.961, 21.584], [-7.658, -15.17, 21.584], [-6.315, -19.124, 21.584], [-4.077, -18.333, 21.584], [-8.106, -17.542, 21.584], [-4.525, -20.706, 21.584], [-8.554, -19.915, 21.584]]}, "structure_relaxed_by_DFT": {"cell_angstrom": [[-6.268, 0.0, 0.0], [0.0, -11.072, 0.0], [0.0, 0.0, 27.084]], "elements": ["Ir", "Ir", "Ir", "Ir", "Si", "Si", "Si", "Si", "Ir", "Ir", "Ir", "Ir", "Si", "Si", "Si", "Si", "Ir", "Ir", "Ir", "Ir", "Si", "Si", "Si", "Si", "Ir", "Ir", "Ir", "Ir", "Si", "Si", "Si", "Si", "Ir", "Ir", "Ir", "Ir", "Si", "Si", "Si", "Si", "Ir", "Ir", "Ir", "Ir", "Si", "Si", "Si", "Si", "Ni", "Ni", "Ni", "Ni", "Ni", "Ni", "Ni", "Ni", "Ni", "Ni", "Ni", "Ni", "Ni", "Ni", "Ni", "Ni", "Ni", "Ni", "Ni", "Ni", "Ni", "Ni", "Ni", "Ni", "Ni", "Ni", "Ni", "Ni", "Ni", "Ni", "Ni", "Ni", "Ni", "Ni", "Ni", "Ni", "Ni", "Ni", "Ni", "Ni", "Ni", "Ni", "Ni", "Ni", "Ni", "Ni", "Ni", "Ni", "Ni", "Ni", "Ni", "Ni", "Ni", "Ni", "Ni", "Ni"], "positions_angstrom": [[-4.977, -5.441, 5.599], [-4.977, -10.977, 5.599], [-4.422, -2.673, 5.599], [-4.422, -8.209, 5.599], [-2.867, -4.496, 5.5], [-2.867, -10.032, 5.5], [-0.264, -1.728, 5.5], [-0.264, -7.264, 5.5], [-1.307, -11.062, 6.941], [-1.307, -5.526, 6.941], [-1.824, -2.758, 6.94], [-1.824, -8.294, 6.94], [-3.515, -1.004, 7.017], [-3.515, -6.54, 7.017], [-5.884, -3.772, 7.016], [-5.884, -9.307, 7.016], [-4.983, -5.526, 8.648], [-4.983, -11.062, 8.648], [-4.418, -2.758, 8.648], [-4.418, -8.294, 8.648], [-2.742, -4.532, 8.648], [-2.742, -10.068, 8.648], [-0.392, -1.764, 8.648], [-0.392, -7.3, 8.648], [-1.264, -0.024, 10.284], [-1.276, -5.57, 10.258], [-1.878, -2.791, 10.265], [-1.859, -8.336, 10.275], [-3.522, -0.989, 10.248], [-3.514, -6.572, 10.224], [-5.909, -3.779, 10.216], [-5.869, -9.32, 10.251], [-4.988, -5.514, 11.803], [-4.967, 0.018, 11.896], [-4.454, -2.746, 11.813], [-4.419, -8.286, 11.881], [-2.814, -4.535, 11.81], [-2.77, -10.066, 11.896], [-0.359, -1.762, 11.858], [-0.336, -7.324, 11.856], [-1.272, -0.084, 13.315], [-1.28, -5.579, 13.226], [-1.905, -2.836, 13.248], [-1.865, -8.316, 13.308], [-3.586, -1.065, 13.538], [-3.569, -6.487, 13.488], [-5.873, -3.826, 13.468], [-5.842, -9.36, 13.528], [-4.922, -12.005, 15.432], [-8.95, -11.212, 15.466], [-6.715, -10.431, 15.536], [-5.34, -14.379, 15.518], [-3.148, -13.6, 15.454], [-7.138, -12.805, 15.4], [-5.815, -16.754, 15.32], [-3.564, -15.991, 15.341], [-7.587, -15.169, 15.432], [-6.32, -19.127, 15.374], [-4.068, -18.38, 15.495], [-8.078, -17.599, 15.465], [-4.502, -20.706, 15.438], [-8.546, -19.968, 15.605], [-6.291, -11.758, 17.502], [-4.057, -10.957, 17.489], [-8.083, -10.179, 17.55], [-6.745, -14.121, 17.495], [-4.496, -13.32, 17.508], [-8.528, -12.546, 17.492], [-7.188, -16.49, 17.462], [-4.94, -15.718, 17.47], [-8.982, -14.916, 17.476], [-7.644, -18.862, 17.52], [-5.414, -18.066, 17.468], [-3.168, -17.278, 17.494], [-5.842, -20.434, 17.499], [-3.621, -19.659, 17.538], [-7.647, -11.477, 19.527], [-5.409, -10.687, 19.527], [-3.17, -9.896, 19.527], [-8.095, -13.85, 19.527], [-5.856, -13.059, 19.527], [-3.618, -12.268, 19.527], [-8.542, -16.223, 19.527], [-6.304, -15.432, 19.527], [-4.066, -14.641, 19.527], [-8.99, -18.595, 19.527], [-6.752, -17.804, 19.527], [-4.513, -17.013, 19.527], [-7.199, -20.177, 19.527], [-4.961, -19.386, 19.527], [-4.961, -12.005, 21.528], [-8.99, -11.214, 21.528], [-6.752, -10.423, 21.528], [-5.409, -14.377, 21.528], [-3.17, -13.586, 21.528], [-7.199, -12.796, 21.528], [-5.856, -16.75, 21.528], [-3.618, -15.959, 21.528], [-7.647, -15.168, 21.528], [-6.304, -19.122, 21.528], [-4.066, -18.332, 21.528], [-8.095, -17.541, 21.528], [-4.513, -20.704, 21.528], [-8.542, -19.913, 21.528]]}, "notes_on_the_results": {"warnings": ["By PET-MAD's energies of known phases, these two would react, by 0.13 eV an atom. This is their contact before any new phase has grown."]}, "run_times": ["search of a film's placings with PET-MAD (104 atoms): 95 s on 16 vCPUs (AMD EPYC).", "r²SCAN+rVV10 relaxation of a slab (104 atoms): 542 s on 60 vCPUs (Intel Xeon).", "r²SCAN+rVV10 relaxation of a slab, 4 runs (48 to 56 atoms): 47 to 572 s each on 16 vCPUs (AMD EPYC, Intel Xeon)."]}